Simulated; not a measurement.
{"formula": "Cs2Ce2SnS6", "space_group": "C2/m", "property": "electric field gradients and quadrupole couplings", "method": {"name": "r²SCAN+rVV10", "program": "dft", "known_error": "In our tests on 74 crystals, 83 quadrupole couplings of various elements lay typically 10% from the measured ones, and within 25% four times in five, though small ones can be far off."}, "notes": ["The gradients are for atoms at rest. Vzz is the tensor's principal value of largest size. A coupling is the size of eQVzz/h, for the isotope's tabulated quadrupole moment Q (Stone, IAEA, INDC(NDS)-0833, 2021). A site's number counts its element's sites in the structure's order.", "Spin–orbit coupling is left out, which can move the gradients at and beside Ce and Sn. In our tests it moved some heavy elements' by next to nothing, and Bi's in Bi₂Se₃ by over half.", "The remaining notes are on the crystal's structure and ground state.", "r²SCAN leaves the 4f electron of trivalent Ce at the Fermi level, which can make an insulator a metal. A partly filled 4f shell has several states in r²SCAN, and a calculation can end in one that is up to 0.1 eV per atom above the lowest."], "caution": "The crystal's structure or ground state is in some doubt; see the notes after the results.", "structure": {"cell": {"a": 7.143, "b": 12.38, "c": 8.352, "beta": 105.47}, "sites": [["Cs", "4g", 0, 0.1607, 0], ["Ce", "4h", 0, 0.3341, 0.5], ["Sn", "2c", 0, 0, 0.5], ["S", "4i", 0.2896, 0, 0.3213], ["S", "8j", 0.2284, 0.1742, 0.678]], "relaxed_in": "r²SCAN+rVV10", "starting_structure": "a calculated one from the Alexandria database"}, "values": {"sites": {"Cs": {"Vzz_1e21_V_per_m2": -11.9, "asymmetry": 0.22, "isotope": "133Cs", "quadrupole_coupling_size_MHz": 0.988, "highest_NQR_line_MHz": 0.211}, "Ce": {"Vzz_1e21_V_per_m2": null}, "Sn": {"Vzz_1e21_V_per_m2": -1.45, "asymmetry": 0.16}, "S1": {"Vzz_1e21_V_per_m2": 4.36, "asymmetry": 0.08, "Vzz_axis": "towards a neighbouring Sn", "isotope": "33S", "quadrupole_coupling_size_MHz": 7.31, "highest_NQR_line_MHz": 3.66}, "S2": {"Vzz_1e21_V_per_m2": 4.23, "asymmetry": 0.05, "Vzz_axis": "towards a neighbouring Sn", "isotope": "33S", "quadrupole_coupling_size_MHz": 7.1, "highest_NQR_line_MHz": 3.55}}}, "ground_state": {"method": "r²SCAN+rVV10", "program": "dft", "energy_above_hull_meV_per_atom": 89, "magnetic_order": "none"}, "notes_on_the_results": {"notes": ["In 10²¹ V/m², Vzz comes out as +9.04 (asymmetry 0.02) at Ce. That isn't given as a value, since the f shell may be partly filled, and this calculation can't be relied on for which of its orbitals are filled.", "By Löwdin's projections, S1's p orbital along the axis of Vzz holds 1.50 electrons, and the two across it 1.55 each on average; S2's p orbital along the axis of Vzz holds 1.49 electrons, and the two across it 1.56 each on average. These counts move charge from anions to cations, so they compare only between sites with like neighbours, and to about 0.03 electron. In our tests an imbalance of under 0.2 electron followed the gradient poorly.", "The remaining notes are on the crystal's structure and ground state.", "In r²SCAN+rVV10, a gap as narrow as this crystal's is often half the real one, or less.", "Its Ce comes out tetravalent, with no moment, which is doubtful in a compound without N, O, F or Cl: in our tests Ce was trivalent in all 30 such compounds that had a gap and a measured structure, though most of their formulas ask for that. So the real crystal, if it exists, may have moments on Ce, and then a narrower gap or none, whatever the method's usual error."]}, "run_times": {"this_property": ["r²SCAN+rVV10 single point with electric field gradients (11 atoms, 108 k-points): 17 s on 16 vCPUs (Intel Xeon).", "r²SCAN+rVV10 single point (11 atoms, 108 k-points): 23 s on 16 vCPUs (Intel Xeon).", "Together these used 11 vCPU-minutes."]}}